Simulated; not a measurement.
{"property": "binding of a point defect to a dislocation", "host": "GaP", "host_structure": "zinc-blende", "dislocation": "perfect 60° dislocation", "burgers_vector": "1/2⟨110⟩, 3.86 Å long", "line": "⟨110⟩", "glide_plane": "{111}", "core": "P core", "form": "glide set, with a 5/7 ring and a single period (rings as seen along the line)", "defect": "interstitial H", "series": ["Interstitials at the perfect 60° dislocation (P core) in GaP, by defect", "Interstitial H at the dislocations of GaP, by dislocation"], "definition": "The defect's energy in the perfect crystal less that at its best place found at the core, each over the same cell without it, so that a positive value means attraction. The defect is defined by the atoms added and removed, and may take any shape. The main value has the Fermi level at the middle of each method's own gap, and on each side the charge that HSE06 makes stable there, among those found. The cores' own bands keep their filling.", "cell": "A periodic cell of 576 atoms, 15.4 Å long along the line, has two straight dislocations of opposite sign. Each lies 19 Å from the nearest other, and the cell was strained to cancel its mean stress, except along the line. They were begun undissociated, and the cell is too small for widely split partials. The two cores are chemically unlike, and can carry opposite charges, which shifts each one's electrostatic potential. One dislocation takes the defect.", "method": "Plane-wave PAW DFT in our DFT code, at 0 K, with no vibrations or spin–orbit coupling. Every run has a cutoff of 330 eV (the middle of its fade, and below the program's default for many elements) and Gaussian smearing of 0.01 eV. r²SCAN relaxed the structures, at its own lattice. The values in HSE06 and a dielectric-dependent r²SCAN hybrid (10.7% exact exchange, which is 1/ε∞ in r²SCAN) are single points on those. Each supercell's energy follows our DFT code's search for lower electronic states, magnetic ones included. The reference is a perfect supercell of 576 atoms with the same length along the line. Forces are under 0.02 eV/Å, at the k-point (¼, ¼, ¼). Charged cells have Kumagai and Oba's correction, with r²SCAN's static permittivity (a mean of 11.4), and the two cells are aligned by the potential at the atoms farthest from the cores. A charge counts only where our own test finds its carriers bound to the defect, and not spread through the cell or along a core. A carrier that only a hybrid's own relaxation would trap is missed.", "search": "At the core the learned potential PET-MAD made 96 relaxations, from unlike hollows and other places and from random leaps. At each charge of the main search another learned potential relaxed 76 starts. DFT relaxed 22 structures: the lowest of those, and at other charges its own lowest and some with a bond opened. The perfect crystal was searched likewise, with 10 in DFT.", "known_errors": "This kind of calculation missed its small check against measurements. In Si, r²SCAN binds neutral O 44% and neutral B 90% more strongly than measured, and neutral Au 53% more weakly, though measurements average over sites. A weaker check of sites, mostly against images of nitride alloys, passed with 9 of 10: in eight cases in GaN, AlN and diamond (four from one experiment) r²SCAN puts the solute on the observed side of the core, as its size alone would, and in GaN it picks the dislocation that gathers more Al, but not the one that gathers more Mg. Binding energies in other hosts, and the charge levels, are unchecked. In 15 repeats, a cell with 1.8 times the atoms changed r²SCAN's binding by 0.025 eV (3%) on average, and by up to 0.08 eV (20%) for a charged dopant in GaAs. In 5, a longer line changed it by 0.016 eV (1%) on average. In 29 random cases, two searches from different seeds, one twice as wide and neither with exchanges of atoms, gave main values within 0.05 eV in 25. For a vacancy and an interstitial in SiC they differed by 0.6 and 0.7 eV (19 and 66%). In 6 cases the energy at some charge differed by over 0.1 eV, so the other charges and the levels are less sure. On 67 bindings in 14 semiconductors, r²SCAN in VASP differed by 0.024 eV (2%) on average, and at most by 0.18 eV (43%), for Cu in InP. That leaves out five in which VASP ended in another spin state, and those in which it gave no value. In 58 tests of r²SCAN, PBEsol and RPBE on small cells, these settings gave forces within 0.5% of those at 600 eV with the default cores.", "doubts": ["A charged defect's binding here includes the electrostatic potential of a charged line, which depends on the distance to the other core, and in a real crystal on its screening."], "charge": {"at_the_core": 1, "in_the_perfect_crystal": 1}, "binding_energy_eV": {"r²SCAN": 1.72, "HSE06": 1.78, "dielectric-dependent r²SCAN hybrid": 1.78}, "agreement": "All find attraction. They span 0.06 eV, or 3% of their mean size.", "second_code": {"about": "r²SCAN single points on the same structures and k-points, in VASP at 520 eV with its own PAW files and from the same starting moments, with the charge +1 on both sides.", "binding_eV": {"VASP": 1.72, "our DFT code": 1.72}}, "by_charge": {"+3": {"r²SCAN at the core": "1 P at 1.41 Å, 0.0 μB, but not stable while the clean core is neutral, so the core itself may hold these carriers", "r²SCAN in the perfect crystal": "not calculated"}, "+2": {"r²SCAN at the core": "1 P at 1.42 Å, 1.0 μB, but not stable while the clean core is neutral, so the core itself may hold these carriers", "r²SCAN in the perfect crystal": "not calculated"}, "+1": {"r²SCAN at the core": "1 P at 1.42 Å, 0.0 μB", "r²SCAN in the perfect crystal": "1 P at 1.42 Å, 0.0 μB", "binding_eV": {"r²SCAN": 1.72, "HSE06": 1.78}}, "0": {"r²SCAN at the core": "1 P at 1.42 Å, 1.0 μB, but not stable while the clean core is neutral, so the core itself may hold these carriers", "r²SCAN in the perfect crystal": "1 P at 1.50 Å, 1.0 μB"}, "−1": {"r²SCAN at the core": "1 P at 1.41 Å, 0.0 μB, but not stable while the clean core is neutral, so the core itself may hold these carriers", "r²SCAN in the perfect crystal": "1 Ga at 1.72 Å, 0.0 μB"}, "−3": {"r²SCAN at the core": "leaves electrons in a band", "r²SCAN in the perfect crystal": "not calculated"}}, "charge_levels": {"about": "Transitions between the charges that count, in eV above the perfect crystal's valence edge, so with no shallow, hydrogen-like ones. HSE06 has only the charges that r²SCAN makes stable, or nearly so, in or near its gap, at the core or in the crystal. The core's are given only within the window in which the clean core stays neutral, as judged by the clean array's bands and by opening or forming a bond to trap two carriers, with like trials of one. Here it's narrowed by a deeper trap, which separate runs found by relaxing a guest's charged form without the guest.", "r²SCAN": {"crystal's_gap": 1.85, "in_the_perfect_crystal": {"+1/−1": 1.03}, "window": [0.46, 1.11], "at_the_core": "none found", "binding_eV_with_the_Fermi_level_at_the_window's_ends": [1.72, 1.56]}, "HSE06": {"crystal's_gap": 2.23, "in_the_perfect_crystal": {"+1/−1": 1.3}, "window": [0.76, 1.51], "at_the_core": "none found", "binding_eV_with_the_Fermi_level_at_the_window's_ends": [1.78, 1.36]}}, "by_place": {"about": "r²SCAN's binding at each unlike place that it relaxed, with the charge +1 there and in the perfect crystal.", "columns": ["x from the core's middle (Å)", "y", "the clean site's volume (% over the crystal's)", "nearest atoms", "binding (eV)"], "rows": [[0.6, 0.1, -2.1, "1 P at 1.42 Å", 1.72], [-3.3, -0.1, -2.6, "1 P at 1.42 Å", 1.29], [1.2, -0.8, -0.8, "1 P at 1.43 Å", 1.2], [3.7, -0.2, 0.7, "1 P at 1.42 Å", 1.17], [-3.0, -0.3, -1.4, "1 P at 1.41 Å", 0.16]]}, "structures_in_r²SCAN": {"about": "Of the main states. Atoms are given in Å from the guest, with z along the line, and at the core y normal to {111}. The crystal's nearest neighbours are 2.36 Å apart. An interstitial's clean site is the six nearest atoms of the clean cell. A Löwdin charge depends on its basis, and suits only a comparison of the two places.", "clean_core": {"period_ang": 3.86, "in_7.71_ang_of_line": {"rings_of_3_4_5_or_7_atoms": {"5": 2, "7": 6}, "atoms_without_their_four_usual_neighbours": {"P bonded to 2 Ga and 1 P": 2, "P bonded to 3 Ga and 1 P": 2}}, "shortest_and_longest_bonds_ang": {"Ga–P": [2.29, 2.52], "P–P": [2.21, 2.21]}, "least_and_greatest_bond_angle_deg": [85, 137]}, "at_the_core": {"ang_from_the_core's_middle": 0.6, "side": "level with its middle", "clean_site's_Voronoi_volume_percent_over_the_crystal's": -2.1, "electron's_potential_energy_at_the_clean_site_over_the_far_atoms'_eV": 0.13, "nearest_atoms": "1 P at 1.42 Å", "host_atoms_that_moved_over_0.3_bonds": 0, "Lowdin_charge_e": 0.03, "moment_added_to_the_cell_muB": 0.0, "charge_correction_eV": 0.07, "atoms": ["H 0.00 0.00 0.00", "P 0.23 -0.50 -1.31", "P -1.76 -0.42 1.80", "Ga -2.68 0.61 -0.13", "P -1.83 -0.42 -2.07", "Ga 2.26 0.63 -1.73", "P 0.16 -0.37 2.90", "Ga 0.70 -2.78 -0.85", "Ga 2.14 0.56 2.15", "P 3.36 -0.20 0.31", "P -2.02 2.93 -0.10", "Ga 0.42 3.64 0.05", "P 1.68 2.94 -1.85", "P -1.42 -3.56 -0.51", "Ga -2.37 -2.69 1.47", "P 1.68 2.92 2.00", "P 1.77 -3.42 1.08", "Ga 0.68 -2.64 3.03"]}, "in_the_perfect_crystal": {"nearest_atoms": "1 P at 1.42 Å", "host_atoms_that_moved_over_0.3_bonds": 0, "Lowdin_charge_e": -0.02, "moment_added_to_the_cell_muB": 0.0, "charge_correction_eV": 0.07, "atoms": ["H 0.00 0.00 0.00", "P 0.01 1.42 0.00", "Ga 0.02 -1.88 0.00", "Ga -1.14 1.93 -2.01", "Ga -1.14 1.93 2.01", "Ga 2.33 1.92 0.00", "P -2.27 -2.14 0.00", "P 1.16 -2.14 -1.98", "P 1.16 -2.14 1.98", "P -3.33 1.06 -1.93", "P -3.33 1.06 1.93", "P 0.02 1.06 -3.86", "P 0.02 1.06 3.86", "P 3.36 1.06 -1.93", "P 3.36 1.06 1.93", "Ga -3.33 -1.30 -1.96", "Ga -3.33 -1.30 1.96", "Ga -0.01 -1.30 -3.87", "Ga -0.01 -1.30 3.87", "Ga 3.38 -1.30 -1.91", "Ga 3.38 -1.30 1.92"]}}, "run_times": ["r²SCAN relaxation of the host alone in the dipole's cell, with a search for lower electronic states, in our DFT code (576 atoms): 45 s on one H100.", "a search of a defect's sites and shapes, with the learned potential PET-MAD, 2 runs (576 atoms): 758 to 1,140 s each on 16 vCPUs (AMD EPYC).", "r²SCAN relaxation of the defect in the dipole's cell, with a search for lower electronic states, in our DFT code, 22 runs (577 atoms): 45 to 129 s each on one H100.", "relaxations with a learned potential, and not DFT, 11 runs (577 atoms): 12 to 27 s each on one shared H100.", "r²SCAN relaxation of the host after the guest has left, in the dipole's cell, with a search for lower electronic states, in our DFT code, 8 runs (576 atoms): 47 to 75 s each on one H100.", "HSE06 single point of the defect in the dipole's cell, with a search for lower electronic states, in our DFT code, 3 runs (577 atoms): 88 to 89 s each on one H100.", "HSE06 single point of the host alone in the dipole's cell, with a search for lower electronic states, in our DFT code (576 atoms): 85 s on one H100.", "r²SCAN relaxation of carriers that the clean core traps, in the dipole's cell, with a search for lower electronic states, in our DFT code, 8 runs (576 atoms): 46 to 149 s each on one H100.", "HSE06 single point of carriers that the clean core traps, in the dipole's cell, with a search for lower electronic states, in our DFT code, 2 runs (576 atoms): 87 to 97 s each on one H100.", "dielectric-dependent r²SCAN hybrid single point of the defect in the dipole's cell, with a search for lower electronic states, in our DFT code (577 atoms): 121 s on one H100.", "dielectric-dependent r²SCAN hybrid single point of the host alone in the dipole's cell, with a search for lower electronic states, in our DFT code (576 atoms): 116 s on one H100.", "r²SCAN relaxation of the host alone in the perfect supercell, with a search for lower electronic states, in our DFT code (576 atoms): 35 s on one H200.", "r²SCAN relaxation of the defect in the perfect supercell, with a search for lower electronic states, in our DFT code, 10 runs (577 atoms): 42 to 92 s each on one H100.", "HSE06 single point of the defect in the perfect supercell, with a search for lower electronic states, in our DFT code, 2 runs (577 atoms): 89 to 92 s each on one H100.", "HSE06 single point of the host alone in the perfect supercell, with a search for lower electronic states, in our DFT code (576 atoms): 79 s on one H200.", "dielectric-dependent r²SCAN hybrid single point of the defect in the perfect supercell, with a search for lower electronic states, in our DFT code (577 atoms): 123 s on one H100.", "dielectric-dependent r²SCAN hybrid single point of the host alone in the perfect supercell, with a search for lower electronic states, in our DFT code (576 atoms): 112 s on one H200."]}